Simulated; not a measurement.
{"formula": "BaWO4", "space_group": "P2_1/c", "property": "Seebeck coefficient against doping and temperature", "of": {"carriers": "electrons"}, "method": {"name": "Boltzmann equation at a constant relaxation time, on r²SCAN's bands with spin–orbit coupling", "program": "The DFT code and BoltzTraP2 26.3.1", "known_error": "In our only tests with gaps over 1 eV in r²SCAN, on three oxides and TiCoSb, whose gaps reach 2.2 eV, it fell short of all 14 measured coefficients, typically by a third. Our checks add no k-points between the lines that a note describes, so a value can occasionally be off by several times what they show, above all where many bands cross near an edge, as in a supercell."}, "notes": ["Each mass is that of one parabolic band with as many electrons and the same conductivity or Seebeck coefficient.", "The values without an axis are for grains of all orientations side by side. In so low a symmetry the axes are the conductivity's principal ones, which are found anew at each doping and temperature.", "While one sign of carrier conducts, the coefficient depends on how the relaxation time changes with energy, and not on its length. The second set of values has scattering in proportion to the density of states, which in doped crystals missed measurements by more, nearly always falling short, and sometimes had the wrong sign.", "The highest power factor is sought among the dopings of 10¹⁷ to 10²¹ per cm³ that give the coefficient the carriers' own sign, and leave the Fermi level within 0.5 eV of the gap.", "Doping only moves the Fermi level in the static crystal's bands, which is crude at 10²¹ per cm³. Phonon drag and polarons are left out, and whether the crystal can be so doped or so heated isn't calculated.", "The remaining notes are on the crystal's structure and ground state.", "A real form can lie above another if it is made at high pressure or temperature. DFT can also misrank two forms, as r²SCAN puts rutile above anatase, and hcp Co above bcc.", "In a wide-gap oxide of Ti, V, Nb, Ta, Mo or W, the gap in r²SCAN is typically 0 to 15% below the measured edge of absorption, by our tests."], "caution": "Some of these results are doubtful; see the notes after them.", "structure": {"cell": {"a": 7.513, "b": 7.168, "c": 14.758, "beta": 116.23}, "sites": [["Ba", "4e", -0.0002, 0.1539, 0.1574], ["Ba", "4e", 0.4969, 0.5633, 0.8536], ["W", "4e", 0.0112, 0.1563, 0.4186], ["W", "4e", 0.4269, 0.5546, 0.5838], ["O", "4e", 0.1237, 0.0736, 0.5746], ["O", "4e", 0.1437, 0.7515, 0.7056], ["O", "4e", 0.1606, 0.1358, 0.974], ["O", "4e", 0.1779, 0.0232, 0.3875], ["O", "4e", 0.2235, 0.7264, 0.5465], ["O", "4e", 0.3797, 0.0856, 0.1718], ["O", "4e", 0.374, 0.1885, 0.83], ["O", "4e", 0.4223, 0.635, 0.4464]], "relaxed_in": "r²SCAN", "starting_structure": "a calculated one from the Materials Project"}, "values": {"net_doping_per_cm3": [1e+18, 1e+19, 1e+20, 1e+21], "seebeck_coefficient_microvolt_per_K": {"300 K": [-694, -496, -297, -94], "600 K": [-736, -538, -339, -136], "900 K": [-767, -569, -370, -170]}, "seebeck_coefficient_with_scattering_by_density_of_states_microvolt_per_K": {"300 K": [-671, -473, -274, -72], "600 K": [-724, -525, -326, -126], "900 K": [-758, -559, -360, -161]}, "seebeck_coefficient_by_axis_microvolt_per_K": {"best conducting": {"300 K": [-702, -503, -304, -96], "600 K": [-734, -536, -337, -130], "900 K": [-761, -562, -363, -161]}, "second": {"300 K": [-690, -492, -293, -93], "600 K": [-738, -540, -341, -140], "900 K": [-771, -573, -374, -175]}, "third": {"300 K": [null, null, null, null], "600 K": [null, null, null, null], "900 K": [null, null, null, null]}}, "conductivity_over_relaxation_time_1e18_per_ohm_m_s": {"300 K": [0.0038, 0.038, 0.37, 2.9], "600 K": [0.0021, 0.021, 0.21, 1.7], "900 K": [0.0014, 0.014, 0.14, 1.2]}, "conductivity_over_relaxation_time_by_axis_1e18_per_ohm_m_s": {"best conducting": {"300 K": [0.0058, 0.058, 0.57, 4.7], "600 K": [0.0033, 0.033, 0.33, 2.7], "900 K": [0.0021, 0.021, 0.21, 1.8]}, "second": {"300 K": [0.0049, 0.048, 0.47, 3.6], "600 K": [0.0027, 0.027, 0.26, 2.2], "900 K": [0.0018, 0.018, 0.17, 1.5]}, "third": {"300 K": [null, null, null, null], "600 K": [null, null, null, null], "900 K": [null, null, null, null]}}, "fermi_level_above_the_conduction_band_bottom_eV": {"300 K": [-0.16, -0.1, -0.04, 0.03], "600 K": [-0.37, -0.25, -0.13, 0.0], "900 K": [-0.6, -0.42, -0.24, -0.05]}, "conductivity_mass_in_electron_masses": {"300 K": [7.4, 7.4, 7.6, 9.6], "600 K": [13, 13, 13, 17], "900 K": [20, 20, 21, 24]}, "seebeck_mass_in_electron_masses": {"300 K": [4.7, 4.7, 4.6, 3.4], "600 K": [3.3, 3.3, 3.2, 2.7], "900 K": [2.8, 2.8, 2.7, 2.5]}, "highest_power_factor_over_relaxation_time_1e10_W_per_m_K2_s": {"300 K": 4.4, "600 K": 3.8, "900 K": 3.5}, "doping_at_that_power_factor_per_cm3": {"300 K": 3e+20, "600 K": 5e+20, "900 K": 7e+20}, "seebeck_coefficient_at_that_power_factor_microvolt_per_K": {"300 K": -191, "600 K": -201, "900 K": -200}, "gap_of_these_bands_eV": 4.06}, "ground_state": {"method": "r²SCAN", "program": "dft", "energy_above_hull_meV_per_atom": 35, "magnetic_order": "none"}, "notes_on_the_results": {"notes": ["The electrons are so heavy that they may hop rather than move in bands, which the calculation assumes.", "The bands have a gap of 4.06 eV, against a gap of 4.11 eV without spin–orbit coupling.", "The sums count the calculated bands' states within 1.2 eV of the band edges, with BoltzTraP2's limit on the Fermi function's argument (fd._FD_XMAX) set to 60. For the second set, our script finds the mean squared velocity at each energy in bins of 0.005 meV, on up to eight randomly shifted k-meshes.", "BoltzTraP2 interpolated the bands from 205 k-points that symmetry leaves distinct, and misses further points near the edges by about 3 meV. The crystal's lattice planes lie up to 13.2 Å apart, so each k-point near a band edge was put on a line of 16 across the zone, at right angles to those planes. As a check, the sums were repeated with lines of half as many, and with a Fourier series that is smoother from one line to the next, each time with other random shifts. That changes the given tables of Seebeck coefficients and conductivities by 2% or less, with a coefficient's size taken as at least 86 μV/K and at most 500. Any that it changes by over 5%, or doesn't give, is null, as is an axis's coefficient wherever its conductivity is. So is any mass or power factor that rests on one, or itself changes by over 10%, or whose best doping isn't settled.", "The remaining notes are on the crystal's structure and ground state.", "The crystal lies 35 meV per atom above another structure of this formula, one from the Materials Project in space group I4_1/a."]}, "run_times": {"this_property": ["r²SCAN+SOC single point with band energies, 2 runs (48 atoms, 18 k-points): 2.4 min (bands at 22 k-points) and 3.0 min (bands at 45 k-points) on 16 vCPUs (Intel Xeon).", "r²SCAN+SOC single point with band energies, 2 runs (48 atoms, 18 k-points, bands at 92 k-points): 3.2 to 8.2 min each on 16 vCPUs (Intel Xeon).", "BoltzTraP2, band interpolation and Boltzmann transport, 3 runs (48 atoms, 51 bands): from 21 s (105 irreducible k-points) to 30 s (205 irreducible k-points) on 4 vCPUs (AMD EPYC), summing to 80 s.", "Together these used 4.6 vCPU-hours."]}}